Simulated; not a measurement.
{"formula": "Na2(OH)Cl", "space_group": "P2_1/m", "property": "electric field gradients and quadrupole couplings", "method": {"name": "r²SCAN", "program": "dft", "known_error": "In our tests on 74 crystals, 83 quadrupole couplings of various elements lay typically 10% from the measured ones, and within 25% four times in five, though small ones can be far off."}, "notes": ["The gradients are for atoms at rest. Vzz is the tensor's principal value of largest size. A coupling is the size of eQVzz/h, for the isotope's tabulated quadrupole moment Q (Stone, IAEA, INDC(NDS)-0833, 2021). A site's number counts its element's sites in the structure's order.", "Our tests had no ²H. Where water or a CH₃, NH₃ or NH₄ group turns, a measured coupling is an average, and can be far smaller.", "The remaining notes are on the crystal's structure and ground state.", "The gap in r²SCAN is typically 20 to 30% too narrow, by our tests."], "values": {"sites": {"Na1": {"Vzz_1e21_V_per_m2": 0.74, "asymmetry": 0.7, "isotope": "23Na", "quadrupole_coupling_size_MHz": 1.86, "highest_NQR_line_MHz": 1.0}, "Na2": {"Vzz_1e21_V_per_m2": 1.2, "asymmetry": 0.33, "isotope": "23Na", "quadrupole_coupling_size_MHz": 3.02, "highest_NQR_line_MHz": 1.53}, "O": {"Vzz_1e21_V_per_m2": 13.7, "asymmetry": 0.0, "isotope": "17O", "quadrupole_coupling_size_MHz": 8.48, "highest_NQR_line_MHz": 2.54}, "H": {"Vzz_1e21_V_per_m2": 4.53, "asymmetry": 0.0, "isotope": "2H", "quadrupole_coupling_size_MHz": 0.313, "highest_NQR_line_MHz": 0.235}, "Cl": {"Vzz_1e21_V_per_m2": -1.57, "asymmetry": 0.18, "Vzz_axis": "along b", "isotope": "35Cl", "quadrupole_coupling_size_MHz": 3.1, "highest_NQR_line_MHz": 1.56}}}, "structure": {"cell": {"a": 5.832, "b": 3.634, "c": 7.267, "beta": 102.1}, "sites": [["Na", "2e", 0.189, 0.25, 0.4392], ["Na", "2e", 0.2094, 0.25, 0.8712], ["O", "2e", 0.7977, 0.25, 0.3461], ["H", "2e", 0.6304, 0.25, 0.2997], ["Cl", "2e", 0.7089, 0.25, 0.8291]], "relaxed_in": "r²SCAN", "starting_structure": "a calculated one, made by putting other elements into a structure from the Materials Project or the Crystallography Open Database and relaxing it with the learned potential PET-OMat"}, "ground_state": {"method": "r²SCAN", "program": "dft", "energy_above_hull_meV_per_atom": 2, "magnetic_order": "none"}, "notes_on_the_results": {"notes": ["By Löwdin's projections, Cl's p orbital along the axis of Vzz holds 1.92 electrons, and the two across it 1.91 each on average. These counts move charge from anions to cations, so they compare only between sites with like neighbours, and to about 0.03 electron. In our tests an imbalance of under 0.2 electron followed the gradient poorly."]}, "run_times": {"this_property": ["r²SCAN single point with electric field gradients (10 atoms, 240 k-points): 15 s on 4 vCPUs (Intel Xeon).", "r²SCAN single point (10 atoms, 240 k-points): 23 s on 4 vCPUs (Intel Xeon).", "Together these used 2.5 vCPU-minutes."]}}